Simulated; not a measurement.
{"formula": "Pt8Zn2Ga", "space_group": "C2/m", "property": "plasma frequency and Fermi velocity", "method": {"name": "r²SCAN", "program": "The DFT code and BoltzTraP2 26.3.1", "known_error": "In our tests on 28 metals, its plasma frequencies missed the measured ones by 13% in the median and were mostly too high, most of all in the magnets Fe and FeSn, at 1.7 and 2.6 times the measured."}, "notes": ["BoltzTraP2 interpolated the bands from 7352 irreducible k-points. The sums over the Fermi surface are at 300 K, without spin–orbit coupling. The plasma frequency is Drude's, unscreened. All electrons are taken to have one mean free path λ, which isn't calculated. Correlations that make electrons heavier are left out."], "values": {"plasma_frequency_eV": 3.47, "rms_fermi_velocity_1e5_m_per_s": 3.05, "resistivity_times_mean_free_path_1e-16_ohm_m2": 15.6, "lowest_plasma_frequency_eV": 3.35, "highest_plasma_frequency_eV": 3.6, "resistivity_times_mean_free_path_along_best_axis_1e-16_ohm_m2": 13.2, "resistivity_times_mean_free_path_along_worst_axis_1e-16_ohm_m2": 19.3}, "structure": {"cell": {"a": 13.825, "b": 4.014, "c": 6.123, "beta": 105.59}, "sites": [["Pt", "4i", 0.0951, 0, 0.4529], ["Pt", "4i", 0.1765, 0, 0.9232], ["Pt", "4i", 0.3547, 0, 0.7973], ["Pt", "4i", 0.4546, 0, 0.2714], ["Zn", "4i", 0.2758, 0, 0.3544], ["Ga", "2a", 0, 0, 0]], "relaxed_in": "r²SCAN", "starting_structure": "a calculated one from the Alexandria database"}, "ground_state": {"method": "r²SCAN", "program": "dft", "energy_above_hull_meV_per_atom": 69, "magnetic_order": "none"}, "notes_on_the_results": {"notes": ["The plasma frequency is 3.60 eV normal to the bc plane, 3.45 along b and 3.35 along c, with a root mean square of 3.47. On their own k-mesh, these sums have 0.74 states per eV and atom at the Fermi level.", "The resistivity times λ is 13.2 × 10⁻¹⁶ Ω m² along b, 15.5 at 3° from the normal to the bc plane and 19.3 at 3° from c, with a harmonic mean of 15.6."]}, "run_times": {"this_property": ["r²SCAN single point with band energies, 17 runs (11 atoms, 315 k-points): from 12 s (bands at 128 k-points) to 58 s (bands at 913 k-points) on 16 vCPUs, summing to 8.0 min.", "BoltzTraP2, band interpolation and Boltzmann transport, 4 runs (11 atoms, 8 bands): from 5 s (128 irreducible k-points) to 45 s (2,740 irreducible k-points) on 4 vCPUs (AMD EPYC), summing to 65 s.", "BoltzTraP2, band interpolation and Boltzmann transport (11 atoms, 8 bands, 7,352 irreducible k-points): 2.6 min on 32 vCPUs (Intel Xeon).", "Together these used 3.6 vCPU-hours."]}}